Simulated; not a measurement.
{"formula": "NdMnGeH", "space_group": "P4/nmm", "property": "surface energy and work function", "of": {"face": "(1 0 0)", "termination": "NdMnGeH, with NdMnGeH at 2.05 Å beneath it as cut"}, "method": {"name": "r²SCAN on a slab", "program": "our DFT code", "known_error": "In our r²SCAN tests on four faces of Fe and Ni, work functions were 0.25 to 1.0 eV too low, and Fe's mean surface energy matched measurement; other magnets' are untested."}, "notes": ["The slab was started in the crystal's magnetic order, and no other was tried at the face.", "The surface stress is rough: in our test on one face of a metal, it went from 0.8 to 1.9 N/m with the mesh and the thickness.", "The moments are sizes, for each element's outermost atoms, however deep those lie. Each is within a sphere whose radius is about 0.4 of its atom's shortest bond, so a change in that bond at the face changes the value by that alone.", "The cut breaks 12.3 Nd–Ge (3.14 Å), 6.1 Mn–Ge (2.56 Å), 6.1 Mn–Mn (2.90 Å), 6.1 Nd–H (2.39 Å), 6.1 Nd–Mn (3.42 Å) and 6.1 Nd–Nd (3.81 Å) bonds per nm², for the two new faces together.", "The slab is bare and stoichiometric. A learned potential (PET-OMat) chose its cut and starting positions, from which r²SCAN relaxed it. A reconstruction may have been missed, and no other thickness was tried.", "The remaining notes are on the crystal's structure and ground state.", "Nd is calculated as trivalent, with its 4f electrons held in the core, so their moment and levels are left out. Its PAW file is pslibrary's, regenerated with an added f projector that was set by agreement with VASP.", "r²SCAN can give a metal moments that are too large, or that the real one lacks, and can choose the wrong order."], "caution": "The crystal's structure or ground state is in some doubt; see the notes after the results.", "values": {"surface_energy_J_per_m2": 1.53, "work_function_eV": 3.34, "tensile_surface_stress_averaged_over_directions_N_per_m": 0.5, "outer_atoms_move_out_from_slab_middle_A": {"Nd": -0.15, "Mn": -0.07, "Ge": 0.03, "H": -0.1}, "moment_within_spheres_of_topmost_atoms_μB": {"Mn": 3.93}, "their_moment_within_spheres_in_the_crystal_μB": {"Mn": 3.73}}, "structure": {"origin_choice": 2, "cell": {"a": 4.101, "c": 7.944}, "sites": [["Nd", "2c", 0.25, 0.25, 0.3443], ["Mn", "2a", 0.75, 0.25, 0], ["Ge", "2c", 0.25, 0.25, 0.8065], ["H", "2b", 0.75, 0.25, 0.5]], "relaxed_in": "r²SCAN", "starting_structure": "a calculated one from the Open Quantum Materials Database", "slab": {"atoms": 24, "thickness_A": 12.3, "surface_cell": {"a": 4.1, "b": 7.94, "gamma": 90.0}}}, "ground_state": {"method": "r²SCAN", "program": "our DFT code", "energy_above_hull_meV_per_atom": 0, "magnetic_order_without_4f_moments": "antiferromagnetic"}, "notes_on_the_results": {"notes": ["The remaining notes are on the crystal's structure and ground state.", "The ground state's bands, in r²SCAN, touch or overlap only slightly, and that functional can close a real gap."]}, "run_times": {"this_property": ["The learned potential PET-OMat, first guess at the structure, which DFT may not use (8 atoms): 7 s on 4 vCPUs (AMD EPYC).", "The learned potential PET-OMat, screening and relaxations of candidate slabs, 3 runs (at most 96 atoms): from 20 s (1 face) to 4.1 min (12 faces) on 16 vCPUs, summing to 4.8 min.", "Our DFT code, r²SCAN relaxation in a fixed cell, 4 runs (spin-polarised, cell with vacuum): from 28 s (16 atoms, 81 k-points, 4 steps) to 2.2 min (24 atoms, 45 k-points, 5 steps) on 16 vCPUs (AMD EPYC), summing to 5.2 min.", "Our DFT code, r²SCAN single point, 7 runs (spin-polarised): from 18 s (8 atoms, 1,764 k-points) to 2.6 min (24 atoms, 98 k-points, cell with vacuum) on 16 vCPUs (AMD EPYC), summing to 8.5 min.", "Together these used 4.9 vCPU-hours.", "These runs were for 4 cuts of its faces together."]}}